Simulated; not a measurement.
{"material": "amorphous SiO₂/largely crystalline HfO₂ with an oxide layer of 50% Ce and 50% Yb, at 3.6×10¹⁴ cations/cm²", "family": "thinner and thicker dipole layers between amorphous silica and largely crystalline hafnia", "design": {"dopant": "Ce", "codopant": "Yb", "share": 50, "cations": 4}, "added_cations_1e14_per_cm2": {"Ce": 1.81, "Yb": 1.81}, "method": "Learned potentials made this structure. NEP89 quenched the two films, and PET-MAD relaxed them, and then, with every mass set to 25 u, melted the middle of the stack at 5000 K, held it at 3200 K for 4.5 ps, cooled it to 1400 K in 9 ps and then to 100 K, and relaxed it. r²SCAN in VASP at 420 eV (PAW, Γ point, dipole correction) then relaxed it for up to 12 steps, towards 0.12 eV/Å. Atoms tagged 0 stayed where the potentials put them, and those tagged 2 moved as one body. A threshold shift is the vacuum step of a blank, which is the same stack with a layer of HfO₂, less this stack's. The learned potential is poor for open 4f shells, so it melted Lu in place of Yb, and only the DFT relaxation tells the two apart. There Yb is trivalent, with its 4f electrons held in the core, so their levels are left out of the gap. Our DFT code has no PAW file of Eu, Gd or Yb with 4f in the core, so VASP calculated these cells. The undoped ones are our DFT code's. The blank's layer has as many cations as this one. What HSE06 adds to the blank is taken from a blank with eight. No cell was tested for whether bonds still join the silica to the hafnia.", "check_against_measurements": "At this dose the method failed its check. With La, Al and Y, mean shifts from the blank were 0.165 V off, where predicting no shift gives 0.166, though the three came out in the measured order. From the stack with no layer, which wasn't the check's zero, they were 0.05 V off. The measured values were interpolated or scaled from other doses, and the other elements and quantities are unchecked at this one. No measured shift was compared for Ce. No measured shift was compared for Yb.", "limits": "There is no silicon channel, gate metal or fixed charge, and the layer was put at the interface by hand. The potentials have no explicit long-range electrostatics. PET-MAD's energies favour large dipoles more than r²SCAN's do, so it probably exaggerates differences between layers. The slab's free faces can set its gap. The melt's height is fixed by an assumed volume for each oxide, which the added thickness mostly repeats.", "note": "This is one small glass. Its step scatters from glass to glass by 0.6 to 1.2 V, depending on the layer, so only the mean of many is a prediction. A state's shares are of its weight inside VASP's PAW spheres, and another division would give other shares.", "zero_of_the_shifts": "The blank only adds HfO₂ to HfO₂, which should shift nothing, yet its vacuum step lies 0.21 ± 0.05 V from that of the stack with no layer, for an unknown cause. So the zero of these shifts is unsure by about that much, and those from the blank were mostly more negative than the measured ones.", "threshold_shift_of_all_cells_V": {"mean": -0.228, "standard_error": 0.074, "cells": 122, "mean_from_the_stack_with_no_layer": -0.015}, "r2SCAN": {"vacuum_step_hafnia_less_silica_eV": -0.369, "slab_gap_eV": 0.982, "highest_filled_state_shares": {"Si": 0.0, "O": 0.95, "Hf": 0.05, "Yb": 0.0, "Ce": 0.0}, "lowest_empty_state_shares": {"Si": 0.0, "O": 0.02, "Hf": 0.0, "Yb": 0.0, "Ce": 0.98}, "threshold_shift_V": -1.452, "largest_force_left_eV_per_angstrom": 0.073, "dopants": {"Ce": {"effective_coordination_number": 5.23, "oxygen_bond_angstrom": 2.224, "share_of_its_oxygens_on_Si": 0.3, "share_of_its_oxygens_on_Hf": 0.7}, "Yb": {"effective_coordination_number": 4.79, "oxygen_bond_angstrom": 2.152, "share_of_its_oxygens_on_Si": 0.6, "share_of_its_oxygens_on_Hf": 0.4}}, "Si_O_Si_bridges": 42, "oxygens_on_one_Si": 11, "O_O_bonds": 0}, "structure_from_the_learned_potentials": {"cell_angstrom": [10.5, 10.5, 28.0], "elements": "Si Si Si O O O O O Si O O O O O O O O O Si O Si O O O Si O O O O O Si O Si O O Si Si O Si Si Si O O O Si O O O Si O O Si O Si Si O O O O O O O O Si O O O Si Si O Si Si Hf O O Hf Hf O Hf O O O O O O Hf O Hf O Hf Hf O O Hf Hf O O O O Hf O O Hf O O O O Hf Hf Hf O Hf O O O O O Hf O O O O O Hf O Hf Hf O Hf O O O Hf O Hf O O O O O Hf O O O O Yb Yb O Ce O O O Ce O O", "tags": "10100011001001011011010010101011010110001111011001101101000110010101100012212221222112122222121212221112112111221111212111212122111122222121112111111111111", "positions_angstrom": [[5.423, 9.555, 10.704], [5.356, 6.507, 5.919], [5.605, 1.514, 9.191], [4.18, 5.397, 5.758], [1.628, 4.806, 5.686], [1.114, 8.47, 7.853], [4.752, 2.219, 10.358], [4.247, 10.302, 14.382], [8.049, 5.33, 6.131], [6.78, 2.412, 8.584], [1.276, 9.428, 13.034], [6.089, 2.103, 6.067], [2.906, 4.525, 7.982], [3.248, 1.967, 12.388], [0.042, 10.028, 6.054], [0.476, 1.441, 13.084], [3.321, 7.965, 15.295], [6.75, 5.894, 5.325], [2.801, 5.619, 9.193], [6.147, 9.182, 12.066], [1.043, 8.726, 6.261], [5.326, 8.141, 9.886], [2.514, 9.02, 5.701], [9.442, 9.755, 8.387], [0.788, 1.841, 9.468], [4.476, 9.098, 7.605], [5.921, 8.24, 14.555], [7.927, 3.803, 6.639], [3.99, 10.26, 11.038], [8.487, 1.21, 6.836], [0.298, 4.516, 10.276], [2.203, 1.255, 9.976], [0.017, 8.71, 9.011], [0.267, 3.893, 11.769], [3.513, 2.834, 6.045], [3.506, 1.345, 10.95], [10.1, 2.374, 12.087], [0.571, 7.324, 5.6], [4.574, 1.642, 6.418], [4.758, 7.742, 8.439], [4.569, 8.979, 15.17], [10.136, 1.621, 10.603], [7.898, 7.49, 13.016], [9.621, 2.059, 15.304], [0.358, 5.767, 6.039], [0.947, 3.426, 9.302], [0.8, 8.852, 10.461], [5.62, 6.753, 7.501], [9.351, 6.058, 8.565], [1.379, 5.735, 10.025], [9.314, 4.954, 9.757], [4.083, 9.208, 6.024], [7.833, 10.034, 13.834], [3.258, 5.868, 12.008], [9.804, 0.37, 7.258], [9.55, 7.453, 9.296], [4.896, 7.964, 5.3], [0.142, 5.61, 7.66], [4.504, 1.344, 8.023], [6.212, 0.114, 9.751], [3.737, 5.323, 10.575], [0.369, 1.413, 7.963], [4.37, 0.25, 5.6], [6.953, 8.742, 13.388], [9.456, 5.36, 5.304], [2.506, 7.256, 12.027], [3.315, 7.041, 8.605], [1.09, 8.242, 11.984], [9.337, 7.007, 13.642], [8.207, 6.273, 7.451], [3.06, 4.377, 6.359], [7.349, 2.369, 7.047], [6.382, 7.665, 17.482], [9.84, 5.219, 22.644], [6.344, 8.026, 22.699], [8.106, 10.184, 18.592], [1.094, 9.177, 22.268], [9.842, 10.469, 22.645], [8.091, 3.926, 22.273], [6.215, 3.845, 18.471], [1.092, 7.707, 20.878], [1.091, 5.183, 20.686], [2.841, 5.219, 22.64], [2.811, 6.332, 19.02], [9.858, 9.086, 18.734], [2.842, 1.344, 21.17], [1.112, 8.866, 16.886], [8.094, 9.176, 22.273], [6.339, 2.776, 22.7], [6.341, 1.34, 21.175], [1.092, 3.927, 22.268], [8.09, 2.456, 20.886], [8.204, 3.613, 16.87], [2.843, 6.593, 21.17], [8.082, 4.958, 18.538], [4.6, 10.432, 20.687], [6.373, 1.119, 19.006], [2.843, 8.029, 22.695], [4.598, 5.184, 20.688], [4.592, 3.927, 22.27], [1.024, 3.551, 17.046], [4.64, 6.597, 17.197], [1.125, 10.155, 18.529], [8.093, 7.706, 20.884], [6.154, 3.042, 15.082], [7.983, 8.889, 16.969], [8.091, 5.18, 20.69], [4.642, 10.359, 18.54], [2.744, 7.569, 17.181], [2.722, 2.392, 17.287], [4.595, 7.708, 20.882], [9.84, 1.341, 21.173], [2.829, 1.076, 18.987], [2.903, 2.283, 15.131], [2.871, 3.797, 18.793], [6.359, 6.319, 19.079], [8.091, 10.431, 20.69], [4.264, 3.596, 14.726], [6.342, 5.217, 22.647], [9.744, 8.131, 14.773], [9.815, 6.286, 18.97], [9.788, 3.803, 18.844], [1.09, 10.432, 20.686], [9.873, 2.35, 17.373], [9.845, 8.029, 22.696], [6.461, 2.33, 17.184], [4.596, 9.177, 22.271], [1.09, 2.456, 20.879], [1.068, 4.938, 18.573], [8.673, 2.579, 12.768], [2.981, 9.082, 18.559], [1.202, 6.254, 17.008], [6.344, 6.591, 21.174], [4.593, 2.458, 20.881], [9.841, 6.592, 21.172], [6.343, 10.467, 22.649], [2.844, 10.47, 22.639], [8.056, 1.063, 17.095], [2.84, 2.779, 22.694], [6.313, 9.065, 18.926], [4.504, 5.067, 18.535], [9.852, 1.077, 19.016], [9.842, 2.779, 22.697], [9.179, 5.531, 14.243], [3.726, 5.067, 13.269], [2.471, 0.639, 13.746], [8.332, 3.641, 14.571], [1.081, 1.021, 17.026], [9.815, 7.585, 17.006], [4.623, 1.412, 17.147], [4.071, 4.086, 16.586], [10.441, 7.172, 12.422], [9.7, 0.111, 14.492], [7.894, 6.301, 17.034], [5.035, 9.217, 16.755]]}, "structure_after_r2SCAN": {"cell_angstrom": [10.5, 10.5, 28.0], "elements": "Si Si Si O O O O O Si O O O O O O O O O Si O Si O O O Si O O O O O Si O Si O O Si Si O Si Si Si O O O Si O O O Si O O Si O Si Si O O O O O O O O Si O O O Si Si O Si Si Hf O O Hf Hf O Hf O O O O O O Hf O Hf O Hf Hf O O Hf Hf O O O O Hf O O Hf O O O O Hf Hf Hf O Hf O O O O O Hf O O O O O Hf O Hf Hf O Hf O O O Hf O Hf O O O O O Hf O O O O Yb Yb O Ce O O O Ce O O", "tags": "10100011001001011011010010101011010110001111011001101101000110010101100012212221222112122222121212221112112111221111212111212122111122222121112111111111111", "positions_angstrom": [[5.343, 9.6, 10.69], [5.356, 6.507, 5.919], [5.598, 1.538, 9.198], [4.18, 5.397, 5.758], [1.628, 4.806, 5.686], [1.114, 8.47, 7.853], [4.753, 2.29, 10.343], [4.17, 10.336, 14.131], [8.049, 5.33, 6.131], [6.78, 2.412, 8.584], [1.144, 9.424, 13.024], [6.089, 2.103, 6.067], [2.906, 4.525, 7.982], [3.236, 2.076, 12.387], [0.042, 10.028, 6.054], [0.277, 1.403, 13.053], [3.115, 8.059, 15.05], [6.75, 5.894, 5.325], [2.797, 5.621, 9.185], [6.016, 9.26, 12.071], [1.043, 8.726, 6.261], [5.28, 8.174, 9.892], [2.514, 9.02, 5.701], [9.442, 9.755, 8.387], [0.746, 1.883, 9.457], [4.476, 9.098, 7.605], [5.81, 8.245, 14.486], [7.927, 3.803, 6.639], [3.921, 10.348, 10.992], [8.487, 1.21, 6.836], [0.271, 4.524, 10.284], [2.173, 1.373, 10.002], [0.017, 8.71, 9.011], [0.265, 3.852, 11.752], [3.513, 2.834, 6.045], [3.493, 1.449, 10.938], [9.975, 2.383, 12.032], [0.571, 7.324, 5.6], [4.574, 1.642, 6.418], [4.758, 7.742, 8.439], [4.405, 9.019, 14.963], [10.068, 1.63, 10.551], [7.783, 7.563, 12.841], [9.358, 2.135, 15.091], [0.358, 5.767, 6.039], [0.869, 3.462, 9.248], [0.789, 8.904, 10.438], [5.62, 6.753, 7.501], [9.351, 6.058, 8.565], [1.38, 5.727, 10.039], [9.289, 4.975, 9.77], [4.083, 9.208, 6.024], [7.747, 10.075, 13.815], [3.171, 5.919, 11.943], [9.804, 0.37, 7.258], [9.563, 7.451, 9.29], [4.896, 7.964, 5.3], [0.142, 5.61, 7.66], [4.504, 1.344, 8.023], [6.183, 0.138, 9.762], [3.741, 5.355, 10.549], [0.369, 1.413, 7.963], [4.37, 0.25, 5.6], [6.863, 8.793, 13.342], [9.456, 5.36, 5.304], [2.449, 7.32, 11.964], [3.315, 7.041, 8.605], [1.022, 8.26, 11.949], [9.207, 7.037, 13.463], [8.207, 6.273, 7.451], [3.06, 4.377, 6.359], [7.349, 2.369, 7.047], [6.148, 7.729, 17.22], [9.594, 5.294, 22.362], [6.097, 8.101, 22.417], [7.857, 10.241, 18.338], [0.848, 9.252, 21.986], [9.596, 10.544, 22.363], [7.845, 4.002, 21.991], [5.958, 3.918, 18.202], [0.846, 7.782, 20.596], [0.844, 5.258, 20.404], [2.595, 5.295, 22.358], [2.57, 6.412, 18.745], [9.618, 9.168, 18.484], [2.596, 1.419, 20.888], [0.865, 8.936, 16.631], [7.848, 9.251, 21.991], [6.093, 2.852, 22.418], [6.095, 1.415, 20.893], [0.845, 4.003, 21.986], [7.843, 2.531, 20.604], [7.943, 3.663, 16.643], [2.597, 6.669, 20.888], [7.809, 5.023, 18.288], [4.354, 10.508, 20.405], [6.149, 1.184, 18.735], [2.597, 8.105, 22.413], [4.351, 5.259, 20.406], [4.346, 4.002, 21.988], [0.782, 3.594, 16.84], [4.396, 6.674, 16.945], [0.874, 10.223, 18.267], [7.846, 7.782, 20.602], [5.929, 3.049, 14.858], [7.761, 8.946, 16.732], [7.845, 5.255, 20.408], [4.401, 10.417, 18.292], [2.499, 7.647, 16.929], [2.474, 2.459, 17.062], [4.348, 7.783, 20.6], [9.594, 1.416, 20.89], [2.545, 1.146, 18.708], [2.642, 2.251, 14.984], [2.64, 3.883, 18.537], [6.118, 6.389, 18.807], [7.845, 10.506, 20.408], [4.032, 3.517, 14.487], [6.095, 5.292, 22.365], [9.584, 8.175, 14.589], [9.573, 6.353, 18.714], [9.532, 3.897, 18.591], [0.844, 10.508, 20.404], [9.619, 2.443, 17.165], [9.599, 8.104, 22.414], [6.223, 2.373, 16.956], [4.35, 9.252, 21.988], [0.844, 2.531, 20.597], [0.84, 5.009, 18.324], [8.513, 2.714, 12.557], [2.734, 9.166, 18.29], [0.977, 6.314, 16.763], [6.097, 6.666, 20.892], [4.346, 2.533, 20.598], [9.595, 6.667, 20.89], [6.096, 10.542, 22.367], [2.597, 10.545, 22.356], [7.831, 1.106, 16.834], [2.594, 2.855, 22.412], [6.076, 9.133, 18.668], [4.26, 5.136, 18.263], [9.61, 1.157, 18.76], [9.596, 2.854, 22.415], [9.007, 5.566, 14.054], [3.577, 5.095, 13.207], [2.34, 0.638, 13.61], [8.067, 3.704, 14.361], [0.761, 1.052, 16.722], [9.575, 7.61, 16.819], [4.383, 1.474, 16.931], [3.836, 4.102, 16.324], [10.363, 7.166, 12.293], [9.592, 0.11, 14.587], [7.642, 6.352, 16.785], [4.796, 9.294, 16.546]]}, "run_times": ["melt and quench of 2 cells with the learned potential PET-MAD, 64 runs (155 atoms): 1,972 to 4,486 s each on 4 vCPUs (AMD EPYC, Intel Xeon).", "r²SCAN relaxation in VASP, 128 runs (155 atoms): 1,279 to 12,850 s each on 16 vCPUs (AMD EPYC, Intel Xeon).", "HSE06 single point in VASP, 4 runs (155 atoms): 1,274 to 2,523 s each on 16 vCPUs (AMD EPYC, Intel Xeon)."]}